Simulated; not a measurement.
{"formula": "YCrAs3", "space_group": "Pmc2_1", "property": "magnetic ground state among collinear orders", "method": {"name": "r²SCAN", "program": "dft", "known_error": "On metals of V to Ni other than oxides and halides in our tests, it told rightly whether a magnet has a net moment or is an antiferromagnet in 82 of 96, made strong magnets' net moments 14% too large on average, and gave moments to 13 of 22 that have no magnetic order. Its competing phases and elements may have used any of our builds. Put on one zero, their energies agreed within 0.13 meV per atom in nine of ten, but about one magnetic run in fifty ended in another state."}, "notes": ["The moments are spins alone, and a site's is that within a sphere whose radius is about 0.4 of its atom's shortest bond.", "A label such as As3 counts that element's sites, in the structure's order.", "r²SCAN puts the magnetic metals Cr, Fe and Co too low in energy beside many of their compounds, so one that has been made can seem unstable, most of all where that element is among its competing phases.", "Plain r²SCAN's moments in the antiferromagnetic metals that we tested were about right where the measured ones are large, but 1 to 2 μB too high where those are about 2 μB or less. Plain r²SCAN also gives moments, small or large, to many metals that have no magnetic order."], "caution": "Some of these results are doubtful; see the notes after them.", "structure": {"cell": {"a": 5.656, "b": 12.121, "c": 5.651}, "sites": [["Y", "2a", 0, 0.1848, 0], ["Y", "2b", 0.5, 0.1879, 0.4852], ["Cr", "4c", 0.2441, 0.4118, 0.7691], ["As", "2a", 0, 0.2817, 0.4901], ["As", "2a", 0, 0.427, 0.1384], ["As", "2b", 0.5, 0.2735, 0.9854], ["As", "2b", 0.5, 0.4334, 0.4163], ["As", "4c", 0.2429, 0.0016, 0.7395]], "relaxed_in": "r²SCAN", "starting_structure": "a calculated one from the Alexandria database"}, "values": {"magnetic_order": "antiferromagnetic", "kind_of_order_is_decided_in_this_method": true, "net_moment_μB_per_formula_unit": 0.0, "site_moments_μB": {"Cr": [2.63, -2.63], "As3": [0.1, -0.1], "As4": [0.18, -0.18]}, "list_of_orders": [{"order": "the ground state's order (spins opposed in half of the Cr–Cr pairs at 2.85 Å, none at 3.52 Å and all at 10.36 Å)", "energy_meV_per_magnetic_atom": -13.8}, {"order": "spins opposed in half of the Cr–Cr pairs at 2.85 Å, none at 3.52 Å and none at 10.36 Å", "energy_meV_per_magnetic_atom": -12.3}, {"order": "parallel spins", "energy_meV_per_magnetic_atom": 0}, {"order": "spins opposed in none of the Cr–Cr pairs at 2.85 Å, none at 3.52 Å and all at 10.36 Å", "energy_meV_per_magnetic_atom": 1.2}, {"order": "spins opposed in all of the Cr–Cr pairs at 2.85 Å, all at 3.52 Å and all at 10.36 Å", "energy_meV_per_magnetic_atom": 16.8}]}, "ground_state": {"method": "r²SCAN", "program": "dft", "energy_above_hull_meV_per_atom": 124}, "notes_on_the_results": {"notes": ["By their coarse meshes of k-points, the list's energies can be several meV off.", "The crystal's relaxation began in space group Pbcm with 20 atoms in the primitive cell, and didn't keep that symmetry.", "Spins are opposed in all of the Cr–Cr pairs at 2.76 Å and in none at 2.89 Å.", "This is the lowest state found from 17 collinear starts. The list's distances and energies, per Cr, are from rougher runs with fewer k-points, on the structure relaxed from parallel spins. With the two compared states relaxed and with the full k-points, this state lies 38 meV per Cr below parallel spins. The list leaves out further states, from +21 up.", "This order ends lower than in the list, after a relaxation that shifts atoms by up to 0.17 Å."]}}